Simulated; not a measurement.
{"fragment": "CH3CH(CH3)OH", "formula": "C3H8O", "covered_by": "O*, 12 in the cell, or 10.7 a nm²", "face": "Mo(110)", "about": "Part of a network of reactions for the thermal atomic layer deposition of Mo on itself. The slab was cut from the crystal at rev-vdW-DF2's lattice (a = 3.149 Å), and is 6.7 Å thick, with its lowest 50% of atoms held. In rev-vdW-DF2's tests of this slab with Cl, CO and an adatom, a finer k-mesh than the energies' moved an energy of adsorption by up to 0.03 eV (1.5%), a wider cell (where the site was the same) by 0.02 eV (0.8%), and more held layers by 0.02 eV (0.9%), where the percentages are of those energies' mean size. ", "method": "Plane-wave PAW DFT in our DFT code. rev-vdW-DF2 made the structures and vibrations, from starts that learned potentials proposed, and r²SCAN+rVV10, optB88-vdW and RPBE are single points on those structures. optB88-vdW is close kin to rev-vdW-DF2, so their agreement shows little. RPBE has no dispersion, so it binds large fragments too weakly, to the slab and to each other. A star marks what is adsorbed. Energies are electronic, with no zero-point energy unless they say so. PET-MAD ran with D3 dispersion. The slab is Mo64, with its lowest 32 atoms held, in a cell of 1.12 nm² by 25 Å, with a dipole correction. Its k-mesh is 2×2 shifted for structures and 3×3 for energies, which are extrapolated from a Gaussian smearing of 0.2 eV. Each energy had a search for lower electronic states. rev-vdW-DF2's also tested for a magnet, and the other methods have spin only where it found one. In a bond or a structure the slab's atoms are marked (s) and the layer's (l), and z is from the slab's highest atom under the layer alone. Atoms count as bonded within 1.22 times the sum of their covalent radii plus 0.1 Å, and hollows of different stacking aren't told apart. Wavenumbers are with the slab held still, so by the reduced mass the stretch of a bond to one of its atoms is too low, by up to about half where that atom is much the lighter. The layer is held still too, so the stretch of a heavy atom's bond to one of its light atoms can be several times too low. The layer's copies are spectators, and whatever the equation names is added to them. Every structure has that same count, which stay whole on the slab but are arranged anew, and its energy is taken against the layer alone, as its own search arranged it, which needn't be the lowest way. What is added can squeeze the spectators into the rest of a small cell, which can cost more than on a wide face at this coverage. Only a metal atom that is added, bare or in a complex, may bond to spectators, and not if one of its ligands is their like. Any other bond to one counts as another species, and so as another step. Whether such a layer would form, or last at a process's temperature, isn't tested here.", "the_layer_alone_in_rev-vdW-DF2": {"copies_by_their_bonds": {"O to 3 Mo": 11, "O to 4 Mo": 1}}, "known_errors": ["Against 9 binding energies of H, O and small molecules on Ru, Rh and Ir, derived from measurements, the mean absolute error was 0.33 eV (29% of the mean size) in rev-vdW-DF2, 0.49 (43%) in r²SCAN+rVV10, 0.33 (29%) in optB88-vdW and 0.29 (25%) in RPBE. In rev-vdW-DF2, all of them were too strong. RPBE's error is mostly that of NH₃ and two alkanes, which it binds too weakly or not at all. In rev-vdW-DF2, 7 differences between them of over 0.2 eV (0.61 on average) were 25% off, and 100% had the right sign. So rev-vdW-DF2 missed our pass mark (0.2 eV and 25%, with differences under 50% off and 85% right in sign). Trends between faces are barely tested. No measured case had a halogen, a precursor or a large ligand, or was on Mo or a compound.", "That check is of clean faces. Among spectators only two values were checked, water's binding among O on Ru and CO's barrier to burning among O on Rh (with 0.44 of a layer, against the measured 0.5), and the mean absolute error was 0.18 eV (20% of the mean size) in rev-vdW-DF2, 0.33 (37%) in r²SCAN+rVV10, 0.18 (21%) in optB88-vdW and 0.27 (30%) in RPBE. These are too few for a pass.", "A lower arrangement may exist. A fragment that is no step's reactant has seldom had such a start.", "Of 161 random states and tops on covered faces, a search twice as long from another seed found one lower by over 0.1 eV for 29 (18%), by 1.12 eV at most, and only a higher one for 25. It found one for 1 of the 2 that had none.", "In 14 random cases with no spin in the narrower cells, VASP's r²SCAN+rVV10 gave the saddles' heights over their two ends within 0.008 eV of this program's on average (1.0% of their mean size), and 0.04 eV at worst."], "search": "The learned potential PET-MAD relaxed 72 starts, and then 32 changes to the lowest. Another learned potential relaxed the lowest again. DFT relaxed 5 of the proposed structures.", "reaction": "CH3CH(CH3)OH(g) → CH3CH(CH3)OH*", "its_energy_eV": {"covered": {"rev-vdW-DF2": -1.33, "r²SCAN+rVV10": -1.52, "optB88-vdW": -1.45, "RPBE": -0.27, "range": "1.25 eV, 109% of their mean size (0.19 eV without RPBE)", "signs": "agree"}, "clean": {"rev-vdW-DF2": -1.03, "r²SCAN+rVV10": -1.19, "optB88-vdW": -1.08, "RPBE": -0.13}}, "rise_from_the_clean_face_eV": {"rev-vdW-DF2": -0.31, "r²SCAN+rVV10": -0.33, "optB88-vdW": -0.37, "RPBE": -0.14, "range": "0.23 eV, 80% of their mean size (0.06 eV without RPBE)", "signs": "agree"}, "in_rev-vdW-DF2": {"bonded": "O to 2 Mo", "bonded_on_the_clean_face": "O to 2 Mo", "bonds_to_the_slab_Å": {"O11–Mo(s)": [2.32, 2.4]}, "own_bonds_Å": {"C1–C5": 1.51, "C5–C7": 1.51, "C5–O11": 1.51}, "bader_charge_e": 0.12, "bader_charges_e": {"C1": 0.03, "C5": 0.36, "C7": 0.02, "O11": -1.07}, "work_function_eV": {"the_layer_alone": 5.94, "with_it": 4.82}, "wavenumbers_cm-1": "54 64 78 138 169 213 220 285 379 412 498 535 732 871 913 921 1046 1130 1140 1256 1310 1342 1361 1378 1425 1431 1445 1454 2939 2945 2993 3009 3021 3034 3050 3443", "to_the_nearest_spectators_Å": ["H12–O(l) 2.07", "H10–O(l) 2.43", "O11–O(l) 2.77"], "structure_Å": "C1 0.00 0.00 3.93; H2 0.92 0.49 4.30; H3 0.28 -0.89 3.35; H4 -0.59 -0.32 4.80; C5 -0.83 0.96 3.10; H6 -1.72 0.45 2.69; C7 -1.20 2.25 3.79; H8 -1.81 2.02 4.67; H9 -0.30 2.78 4.14; H10 -1.78 2.91 3.13; O11 -0.03 1.30 1.87; H12 0.74 1.84 2.15; Mo(s) -0.60 2.43 -0.08; Mo(s) 0.38 -0.08 -0.06; O(l) 0.88 3.54 0.98; O(l) -2.26 3.72 0.90; O(l) -0.98 -1.17 1.04"}, "run_times": ["a search for a fragment's layers with the learned potential PET-MAD (89 atoms): 1,288 s on 16 vCPUs (AMD EPYC).", "anneals by molecular dynamics, and relaxations with a learned potential, and not DFT (76 atoms): 125 s on one shared H100.", "relaxations with a learned potential, and not DFT, 2 runs (76 to 88 atoms): 2 s each on one shared H100.", "rev-vdW-DF2 relaxation of a slab in our DFT code, 9 runs (76 to 88 atoms): 40 to 324 s each on 16 vCPUs (AMD EPYC, Intel Xeon).", "rev-vdW-DF2 single point on a slab in our DFT code, with a search for lower electronic states, 4 runs (76 to 88 atoms): 20 to 1,170 s each on 16 vCPUs (AMD EPYC, Intel Xeon).", "a search for a fragment's poses with the learned potential PET-MAD (76 atoms): 435 s on 16 vCPUs (AMD EPYC).", "a search for a fragment's poses among spectators with the learned potential PET-MAD (88 atoms): 478 s on 16 vCPUs (Intel Xeon).", "r²SCAN+rVV10 single point on a slab in our DFT code, with a search for lower electronic states, 2 runs (76 to 88 atoms): 150 to 256 s each on 16 vCPUs (AMD EPYC).", "optB88-vdW single point on a slab in our DFT code, with a search for lower electronic states, 2 runs (76 to 88 atoms): 68 to 251 s each on 16 vCPUs (AMD EPYC, Intel Xeon).", "RPBE single point on a slab in our DFT code, with a search for lower electronic states, 2 runs (76 to 88 atoms): 35 to 71 s each on 16 vCPUs (AMD EPYC).", "rev-vdW-DF2 force constants of an adsorbate by finite differences in our DFT code, 2 runs (88 atoms): 552 to 1,109 s each on 16 vCPUs (AMD EPYC, Intel Xeon)."]}